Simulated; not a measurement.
{"film": "amorphous In–Ga–Zn oxide (In:Ga:Zn = 3:2:1)", "defect": "one added H", "series": "Added H atoms in amorphous In–Ga–Zn oxide (In:Ga:Zn = 3:2:1), from site to site", "method": "Plane-wave PAW DFT in our DFT code, at the one k-point (¼, ¼, ¼) and at the film's own fixed lattice. r²SCAN found the structures, with the middle of a smooth cutoff at 330 eV in the searches and then at 540 eV. HSE06, DD-PBE0 and HISS are single points at those structures, at 510 eV. DD-PBE0 has 1/ε∞ = 0.267 of exact exchange, by the film's calculated ε∞, and HISS is a double range-separated hybrid. An even number of electrons was relaxed without spin, and then tested for a lower magnetic state in r²SCAN, but in the hybrids only at saddles with a narrow gap. \"HSE06, relaxed\" is no single point, but has each structure converged again in HSE06. At each charge DFT relaxed starting structures about the site, and for a full shell that stayed there a learned potential proposed more. The lowest form at the site was taken, which needn't be the lowest in the cell. Where hops were searched, it then settled, step by step, into any lower minimum that it reaches with its electrons kept, either over less than 0.2 eV or, if that minimum is no hop away, by a way no higher than its lowest hop. Values are for the settled form unless they say otherwise. H was searched throughout one sphere, of radius 3.5 Å about an O, so its forms lie at different places. At +1 it's a hydroxyl. At −1 it was searched as H⁻ on metal, and separately as a hydroxyl beside two electrons that metals trap within 4.2 Å of the H, and a level takes the lower of those in each method unless it says otherwise. That second search mostly began by drawing two metals together as the O between them made way. It had no learned potential, hops or settling, so how fast its form arises is unknown, and charge 0 wasn't started from it. A formation energy has the Fermi level at the conduction edge, counts O from ½O₂ and H from ½H₂ at rest, and has Kumagai and Oba's correction for a charge's images. A level (q/q′) is the Fermi level at which those charges tie. Levels are counted from the same method's conduction edge in the perfect cell, with its atoms at rest, so a negative one is in the gap and a positive one in the band. That edge is at Γ, from a 2×2×2 mesh. Electrons that spread over more than a quarter of the atoms are the band's, and give no value. Atoms' shares and charges, lengths and harmonic wavenumbers are r²SCAN's. A free energy adds the ideal gas and three modes for each atom that comes or goes, and no other change in the film's vibrations or edges. To see whether the glass itself had relaxed, each full shell's form was undone, with any missing O put back in the best of up to 25 holes. A form one hop away wasn't, and may include such a gain. It's the end of one of the lowest few hops, and others may end lower. In, Ga and Zn count as bonded to O within 2.65, 2.35 and 2.5 Å, and to H within 2.45, 2.2 and 2.25. A bond to O is broken or made if it passes that by 0.15 Å on both sides. Coordinates are in Å from the O, the vacant site, the H or the middle of two H.", "film's_making": "The film is modelled by 8 cubic, periodic and stoichiometric cells of 174 atoms, with no surface and no hydrogen of their own. A learned potential cooled each from a melt, at 10 K/ps from 1,900 to 700 K, at no pressure. r²SCAN relaxed the cells to zero pressure, though a cube keeps a shear stress of about 1 GPa, and aged them: it put a vacancy (neutral, and +2) or a proton at each O, or a hydride beside each metal atom, relaxed, undid that and relaxed again, and kept any form that was over 0.04 eV lower with no O–O or metal–metal bond. A wider search can still find lower ones. A sputtered or ALD film isn't made so, and its structure may differ.", "known_errors": "At 34 sites r²SCAN's search was repeated with twice the effort and another seed. Of their 60 forms, 49 kept their energy within 0.05 eV. Seven came out lower, by up to 0.4 eV (about 30% of r²SCAN's gap), and four higher, by up to 0.75. Forms in five compositions were relaxed again in cells eight times as large, in r²SCAN at the lower cutoff and with no new search. Some bare vacancies then gave their electrons to the band, and fell by 0.4 to 1.5 eV (30% of r²SCAN's gap or more), so the small cell can hold forms that a film wouldn't. They were all three neutral ones whose filled level lay within 0.3 eV of the conduction edge, three of 13 from there to 0.7, and seven of nine at +1 within 0.6, but none of 13 deeper forms. With electrons kept at the defect, 39 levels moved by 0.05 eV (root mean square; 4% of that gap), and 81 formation energies by 0.06, but 20 others, in which more than five atoms move over 0.5 Å, by 0.18 (15%). At the same structures, 16 r²SCAN levels differed in VASP by 0.04 eV, and 40 formation energies by 0.07 (root mean squares; 3 and 5% of the gap). From each method's conduction edge, 29 levels lay on average 0.57 eV higher in r²SCAN than in the RPA with G₀W₀'s edge, and 0.40 higher in HSE06 (19 and 14% of G₀W₀'s gap). DD-PBE0's and HISS's differed from the RPA's by 2 and 5% of it (root mean squares), though their gaps are 17% wider. Those tests were made before the hydroxyl was searched at −1. With about twice the starts its energy stayed within 0.05 eV at 17 of 24 sites, fell at six, by up to 0.3 eV (about 25% of r²SCAN's gap), and rose at one, by 0.4. A site then also starts from the whole cell's other minima, which lowered about one in eight, by a median of 0.3 eV and up to 1.2. Others may be missed by as much. In cells eight times as large, 20 forms with two electrons trapped beside one H were relaxed again too. Five of the nine whose filled level lay over r²SCAN's conduction edge or within 0.3 eV of it gave them to the band, but none of 11 deeper ones. With their electrons kept, their levels moved by 0.05 eV (root mean square; 3% of r²SCAN's gap). With the hydroxyl, 13 r²SCAN levels differed in VASP by 0.02 eV (2% of the gap), and 11 lay on average 0.57 eV over the RPA's, HSE06's 0.36 over, DD-PBE0's 0.04 under and HISS's 0.06 over (19, 12, 1 and 2% of G₀W₀'s gap). The correction for images puts its whole charge at the H, which by a model of two point charges lowers its level by about 0.02 eV.", "lab_check": "We found no measured thermodynamic level or formation energy of this defect in an amorphous film, so those and their trends with composition are unchecked. r²SCAN and HSE06 make H a shallow donor in crystalline ZnO, In₂O₃ and β-Ga₂O₃, as H or muonium is observed to be, while DD-PBE0 and HISS put its (+1/−1) level 0.3 eV under β-Ga₂O₃'s conduction edge. In dense amorphous InGaZnO₄ each method makes the lowest H⁺ stabler than the lowest H⁻ up to the conduction edge, in all eight cells, and in HSE06 no neutral atom was stable at any of 58 sites, as measured carriers and muons imply. A hydroxyl beside two trapped electrons, which was searched after that check, is stabler than the cell's lowest H⁺ at the edge in one of them in DD-PBE0 and HISS, and in none in r²SCAN or HSE06. With no bar set, H⁻'s filled level there (at the 50 or so sites where it stood out from the valence band) was on average 27% shallower in HSE06 than a measured state that grows with H but may be OH's, and 3 to 6% deeper in HISS and DD-PBE0. Five of hydrogen's harmonic wavenumbers in crystalline ZnO and In₂O₃ were 5.3% from measured ones in r²SCAN (root mean square, with the stretches' anharmonicity taken out), which just misses our bar of 5%. HSE06's gap of amorphous InGaZnO₄ is 21% under measured ones, and DD-PBE0's and HISS's are 8 to 9% over.", "cell": {"atoms": "In36 Ga24 Zn12 O102", "side_Å": 13.08, "film's_density_g/cm³": 6.15}, "site": "cell 2, site 109, an O that was chosen at random, apart from its cell's others", "cell's_gap_eV": {"r²SCAN": 1.1, "HSE06": 2.18, "DD-PBE0": 3.04, "HISS": 3.07, "HSE06, relaxed": 2.29}, "calculated_static_permittivity_in_the_correction": 14.0, "charges": [{"charge": "+1", "starting_structures": "55, of which 14 went to another place or bonding", "hydrogen_is": "a hydroxyl", "hydrogen": [{"nearest_O_Å": 0.984, "next_O_Å": 1.89, "between_those_O_Å": 2.82, "nearest_O's_metals": "Ga at 2.05 Å (6 O), In at 2.26 Å (5 O), In at 2.54 Å (5 O)", "Bader_charge_e": 0.6}], "from_the_chosen_site_Å": 2.69, "film's_change": {"furthest_move": "Zn by 0.83 Å", "move_over_0.5_Å": "1 Zn", "bonds_broken": "1 Zn–O", "bonds_made": "1 Zn–O"}, "atoms_within_3.5_Å_xyz": "H 0.00 0.00 0.00; O 0.24 0.53 0.79; O -1.06 -1.18 -1.03; Ga -1.27 1.92 0.81; In -0.66 -0.83 2.35; Zn 2.54 -0.55 -0.51; O -2.29 0.30 1.47; O -2.04 1.58 -0.93; O 1.52 -1.97 -1.25; Ga 0.19 -1.46 -2.41; O 2.33 1.34 -1.05; In -2.98 -0.34 -0.57; O 0.08 -2.70 1.49; In 1.84 2.50 0.59; In -1.38 -3.02 -0.07; O -0.06 3.32 0.22; O 2.91 -0.95 1.32", "H's_wavenumbers_cm⁻¹": [3388, 972, 936], "formation_energy_eV": {"r²SCAN": -1.22, "HSE06": -1.13, "DD-PBE0": -0.78, "HISS": -0.91, "HSE06, relaxed": -1.09}, "of_which_the_images'_correction_in_r²SCAN_eV": 0.1, "to_add_for_a_free_energy_eV": {"for its H, against 0.05 bar of H₂": {"100 °C": 0.45, "250 °C": 0.57}}}, {"charge": "0", "searched_without": "any start from the hydroxyl beside trapped electrons, which with one electron may be a form too, and the lowest", "starting_structures": "2, of which 2 gave electrons to the conduction band", "no_form": "r²SCAN found none here, and the hybrids weren't tried."}, {"charge": "−1", "searched_as": "H⁻ on metal", "starting_structures": "45, of which 7 went to another place or bonding and 14 gave electrons to the conduction band", "hydrogen_is": "H on metal", "hydrogen": [{"nearest_O_Å": 2.472, "its_metals": "In at 1.87 Å (5 O), In at 2.00 Å (5 O)", "Bader_charge_e": -0.45}], "from_the_chosen_site_Å": 2.6, "film's_change": {"furthest_move": "O by 0.57 Å", "move_over_0.5_Å": "1 O", "bonds_broken": "1 In–O", "bonds_made": "2 In–O, 1 Ga–O and 1 Zn–O"}, "atoms_within_3.5_Å_xyz": "H 0.00 0.00 0.00; In 0.77 -0.78 -1.51; In -0.64 -1.40 1.27; O -0.57 0.46 2.36; O 2.51 -0.02 -0.07; O -0.36 -2.47 -0.58; O -0.91 0.27 -2.47; Ga 2.10 1.76 -0.26; O 0.77 2.49 -1.24; Ga -1.37 1.94 1.78; O -2.16 2.11 0.10; O 1.20 -1.47 2.59; O -2.75 -1.64 1.08; O 1.73 0.62 -2.96; In -2.68 1.31 -1.81", "H's_wavenumbers_cm⁻¹": [1394, 1004, 702], "highest_filled_Kohn–Sham_level_with_over_8%_on_H,_where_near_or_over_the_valence_edge_eV": {"r²SCAN": -0.99, "HSE06": -1.85, "DD-PBE0": -2.68, "HISS": -2.65}, "formation_energy_eV": {"r²SCAN": 1.64, "HSE06": 1.59, "DD-PBE0": 1.23, "HISS": 1.38}, "of_which_the_images'_correction_in_r²SCAN_eV": 0.08, "a_lower_form_one_hop_away": {"hop": "H moves among the metals", "barrier_in_r²SCAN_eV": 0.47, "formation_energy_eV": {"r²SCAN": 1.58, "HSE06": 1.45, "DD-PBE0": 1.06, "HISS": 1.0, "HSE06, relaxed": 1.41}}, "to_add_for_a_free_energy_eV": {"for its H, against 0.05 bar of H₂": {"100 °C": 0.31, "250 °C": 0.43}}}, {"charge": "−1", "searched_as": "a hydroxyl beside two trapped electrons", "starting_structures": "104, of which 56 gave electrons to the conduction band, 10 went to another place or bonding and 3 trapped their charge elsewhere in the film. The structure given was relaxed from a minimum of another search in this cell", "hydrogen_is": "a hydroxyl", "hydrogen": [{"nearest_O_Å": 0.968, "next_O_Å": 2.35, "between_those_O_Å": 2.85, "nearest_O's_metals": "In at 2.11 Å (5 O), In at 2.20 Å (6 O)", "Bader_charge_e": 0.56}], "trapped_electrons": {"of_the_highest_filled_level": "In with 3 O has 30% (and gains 0.82 e), In with 4 O has 6% (and gains 0.21 e)", "closest_of_those_metals": "In–In at 3.23 Å, against 3.08 in the perfect film"}, "from_the_chosen_site_Å": 3.49, "film's_change": {"furthest_move": "In by 2.95 Å", "move_over_0.5_Å": "1 In and 4 O", "bonds_broken": "8 In–O", "bonds_made": "3 In–O"}, "atoms_within_3.5_Å_xyz": "H 0.00 0.00 0.00; O -0.72 0.54 0.35; O 1.27 1.19 -1.58; In -0.01 2.44 -0.52; In -2.48 -0.61 0.53; O 0.61 -1.94 1.73; In 0.51 -2.67 -0.31; In 0.34 -0.56 -2.75; O -1.66 -2.41 -0.28; Zn -0.31 -0.63 2.86; O 2.36 -2.16 -0.96; O 0.70 3.04 1.44", "H's_wavenumbers_cm⁻¹": [3680, 944, 489], "trapped_electrons'_Kohn–Sham_level_eV": {"r²SCAN": -0.23, "HSE06": -0.7, "DD-PBE0": -1.46, "HISS": -1.12, "HSE06, relaxed": -0.76}, "formation_energy_eV": {"r²SCAN": 0.58, "HSE06": 0.34, "DD-PBE0": 0.0, "HISS": 0.16, "HSE06, relaxed": 0.28}, "of_which_the_images'_correction_in_r²SCAN_eV": 0.06, "to_add_for_a_free_energy_eV": {"for its H, against 0.05 bar of H₂": {"100 °C": 0.43}}, "relaxed_at_+1,_in_r²SCAN_at_the_lower_cutoff": {"over_the_form_given_at_+1_eV": 0.6, "film's_furthest_atom_from_its_first_place_Å": 2.99}}], "level_(+1/−1)_from_the_conduction_edge_eV": {"r²SCAN": 0.9, "HSE06": 0.73, "DD-PBE0": 0.39, "HISS": 0.53, "HSE06, relaxed": 0.69}, "that_level_with_each_form_at_−1_eV": {"searched as H⁻ on metal": {"r²SCAN": 1.43, "HSE06": 1.36, "DD-PBE0": 1.01, "HISS": 1.15}, "searched as a hydroxyl beside two trapped electrons": {"r²SCAN": 0.9, "HSE06": 0.73, "DD-PBE0": 0.39, "HISS": 0.53, "HSE06, relaxed": 0.69}}, "that_level_with_the_lower_forms_one_hop_away_eV": {"r²SCAN": 0.9, "HSE06": 0.73, "DD-PBE0": 0.39, "HISS": 0.53, "HSE06, relaxed": 0.69}, "stable_charge_at_the_conduction_edge,_before_any_hop": {"r²SCAN": "+1", "HSE06": "+1", "DD-PBE0": "+1", "HISS": "+1", "HSE06, relaxed": "+1"}, "those_methods_agree_on_it": true, "notes": ["In the first form at −1, relaxing in HSE06 led to another structure, with a move of 0.6 Å, so that has no value.", "In the second form at −1, in r²SCAN, the highest filled level lies over the conduction edge or within 0.3 eV of it, so in a larger cell the band may take its electrons.", "In the second form at −1, the film doesn't go back once the defect is undone, but in r²SCAN stays 0.45 eV over where it began."], "note_on_the_runs": "A run of rough relaxations has up to four, with the time of all and the steps of the longest.", "run_times": ["rough r²SCAN relaxations of a search, in our DFT code, 32 runs (174 to 175 atoms): 60 to 533 s each on 8 vCPUs (AMD EPYC, Intel Xeon).", "relaxations with a learned potential, and not DFT, 2 runs (175 atoms): 6 s each on one shared H100.", "r²SCAN relaxation and single point, in our DFT code, 5 runs (174 to 175 atoms): 163 to 462 s each on 8 vCPUs (AMD EPYC).", "single points in HSE06, DD-PBE0, HISS, with the search for lower states, in our DFT code, 3 runs (174 to 175 atoms): 38 to 45 s each on one H200.", "HSE06 relaxation and single point, in our DFT code, 3 runs (174 to 175 atoms): 20 to 24 s each on one H200.", "r²SCAN force constants by finite differences, in our DFT code, 3 runs (175 atoms): 249 to 377 s each on 8 vCPUs (AMD EPYC).", "the molecule H₂ in each method, in our DFT code (2 atoms): 179 s on 8 vCPUs (AMD EPYC).", "rough r²SCAN relaxations of a search, in our DFT code, 29 runs (174 to 175 atoms): 98 to 3,409 s each on 4 vCPUs (AMD EPYC, Intel Xeon).", "single points in HSE06, DD-PBE0, HISS, with the search for lower states, in our DFT code (175 atoms): 63 s on one H100.", "HSE06 relaxation and single point, in our DFT code (175 atoms): 27 s on one H100.", "single points in r²SCAN, HSE06, DD-PBE0, HISS, with the search for lower states, in our DFT code (174 atoms): 122 s on one H200.", "single points in HSE06, with the search for lower states, in our DFT code (174 atoms): 36 s on one H200."]}